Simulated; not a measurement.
{"formula": "Li3PrSb2", "space_group": "P-3m1", "property": "Seebeck coefficient against doping and temperature", "of": {"carriers": "electrons"}, "method": {"name": "Boltzmann equation at a constant relaxation time, on HSE06's bands without spin–orbit coupling, as our own script fitted them to its levels and r²SCAN's", "program": "Our DFT code and BoltzTraP2 26.3.1", "known_error": "In our tests on five undoped semimetals at 300 K, it had the wrong sign in two, and missed the measured coefficients by 8 to 79 μV/K, while it gave another, Fe₂VAl, a false gap of about 1 eV. In later tests with our DFT code on ScAs and WSi₂, whose bands overlap by over 1 eV, it had the right signs, and missed their small coefficients by up to 7 μV/K. Our only test on a doped crystal whose bands overlap by over 0.1 eV in r²SCAN was Cu₃SbSe₄, which is really a semiconductor, and there it missed measured coefficients by up to 370 μV/K. Those tests were with spin–orbit coupling."}, "notes": ["BoltzTraP2 interpolated the bands from 294 k-points that symmetry leaves distinct, and misses further points near the edges by about 2 meV.", "Each mass is that of one parabolic band with as many electrons and the same conductivity or Seebeck coefficient. Those are of the electrons alone, and count the undoped crystal's own among them.", "The values without an axis are for grains of all orientations side by side.", "While one sign of carrier conducts, the coefficient depends on how the relaxation time changes with energy, and not on its length. The second set of values has scattering in proportion to the density of states, which in doped crystals missed measurements by more, nearly always falling short, and sometimes had the wrong sign.", "Doping only moves the Fermi level in the static crystal's bands, which is crude at 10²¹ per cm³. Phonon drag and polarons are left out, and whether the crystal can be so doped or so heated isn't calculated.", "The remaining notes are on the crystal's structure and ground state.", "Pr is calculated as trivalent, with its 4f electrons held in the core, so their moment and levels are left out. Its PAW file is pslibrary's, regenerated with an added f projector that was set by agreement with VASP.", "The ground state's values with spin–orbit coupling are our DFT code's without it, plus the changes that VASP finds in r²SCAN, since our DFT code can't add it with our PAW files that hold 4f electrons in the core."], "caution": "Some of these results are doubtful; see the notes after them.", "values": {"net_doping_per_cm3": [1e+18, 1e+19, 1e+20, 1e+21], "seebeck_coefficient_microvolt_per_K": {"300 K": [-79, -229, -100, -35], "600 K": [-24, -96, -165, -69], "900 K": [-14, -43, -174, -98]}, "seebeck_coefficient_with_scattering_by_density_of_states_microvolt_per_K": {"300 K": [84, -126, -59, 0], "600 K": [86, 51, -86, -16], "900 K": [73, 64, -37, -36]}, "seebeck_coefficient_by_axis_microvolt_per_K": {"a": {"300 K": [-252, -252, -102, -39], "600 K": [-174, -216, -176, -76], "900 K": [-129, -156, -211, -106]}, "c": {"300 K": [111, -168, -91, -11], "600 K": [121, 72, -127, -26], "900 K": [116, 103, -56, -44]}}, "conductivity_over_relaxation_time_1e18_per_ohm_m_s": {"300 K": [0.48, 1.1, 9.5, 66], "600 K": [2.5, 2.6, 9.0, 65], "900 K": [5.6, 5.6, 9.5, 63]}, "conductivity_over_relaxation_time_by_axis_1e18_per_ohm_m_s": {"a": {"300 K": [0.37, 1.2, 11, 85], "600 K": [1.8, 2.3, 10, 84], "900 K": [4.5, 4.8, 11, 83]}, "c": {"300 K": [0.68, 0.93, 6.7, 28], "600 K": [3.8, 3.3, 6.1, 26], "900 K": [7.9, 7.4, 7.0, 24]}}, "undoped_seebeck_coefficient_microvolt_per_K": {"300 K": -15, "600 K": -15, "900 K": -10}, "undoped_seebeck_coefficient_with_scattering_by_density_of_states_microvolt_per_K": {"300 K": 119, "600 K": 89, "900 K": 74}, "undoped_seebeck_coefficient_by_axis_microvolt_per_K": {"a": {"300 K": -217, "600 K": -167, "900 K": -126}, "c": {"300 K": 155, "600 K": 126, "900 K": 118}}, "undoped_conductivity_over_relaxation_time_1e18_per_ohm_m_s": {"300 K": 0.46, "600 K": 2.5, "900 K": 5.6}, "undoped_conductivity_over_relaxation_time_by_axis_1e18_per_ohm_m_s": {"a": {"300 K": 0.32, "600 K": 1.8, "900 K": 4.4}, "c": {"300 K": 0.75, "600 K": 3.9, "900 K": 8.0}}, "undoped_carriers_of_each_sign_per_cm3": {"300 K": 2e+18, "600 K": 1.2e+19, "900 K": 3e+19}, "fermi_level_above_the_conduction_band_bottom_eV": {"300 K": [-0.05, -0.01, 0.09, 0.36], "600 K": [-0.07, -0.05, 0.06, 0.34], "900 K": [-0.09, -0.08, 0.03, 0.32]}, "conductivity_mass_in_electron_masses": {"300 K": [0.27, 0.27, 0.3, 0.43], "600 K": [0.3, 0.3, 0.32, 0.44], "900 K": [0.34, 0.34, 0.35, 0.45]}, "seebeck_mass_in_electron_masses": {"300 K": [0.74, 0.74, 0.77, 1.2], "600 K": [0.79, 0.79, 0.82, 1.2], "900 K": [0.88, 0.88, 0.9, 1.2]}, "highest_power_factor_over_relaxation_time_1e10_W_per_m_K2_s": {"300 K": 9.9, "600 K": 31, "900 K": 61}, "doping_at_that_power_factor_per_cm3": {"300 K": 6e+19, "600 K": 1e+21, "900 K": 1e+21}, "seebeck_coefficient_at_that_power_factor_microvolt_per_K": {"300 K": -130, "600 K": -69, "900 K": -98}, "with_a_coefficient_of_at_least_100_microvolt_per_K": {"highest_power_factor_over_relaxation_time_1e10_W_per_m_K2_s": {"600 K": 28, "900 K": 61}, "doping_at_that_power_factor_per_cm3": {"600 K": 4e+20, "900 K": 9e+20}, "seebeck_coefficient_at_that_power_factor_microvolt_per_K": {"600 K": -101, "900 K": -101}}, "gap_of_these_bands_eV": 0.07}, "structure": {"cell": {"a": 4.608, "c": 7.397}, "sites": [["Li", "1a", 0, 0, 0], ["Li", "2d", "1/3", "2/3", 0.1442], ["Pr", "1b", 0, 0, 0.5], ["Sb", "2d", "1/3", "2/3", 0.7574]], "relaxed_in": "r²SCAN", "starting_structure": "a calculated one from the Materials Project"}, "ground_state": {"method": "r²SCAN", "program": "our DFT code", "energy_above_hull_meV_per_atom": 0, "magnetic_order_without_4f_moments": "none"}, "notes_on_the_results": {"notes": ["The bands are r²SCAN's, corrected by a fit to HSE06's own levels at 60 k-points. Near the edges the fit misses a point that is left out of it by about 1 meV, on average.", "The bands have a gap of 0.07 eV, against an overlap of 0.02 eV in r²SCAN. A narrow gap or an overlap can change much with the method, and these results with it. The 4f electrons of Pr are held in the core. That leaves out their moments, which would scatter the carriers, and their levels, which may lie in the gap and trap them.", "Within 0.3 eV of their bottom, the conduction bands have minima at L (3 valleys). Valleys with a barrier of under 15 meV between them count as one.", "These bands leave out spin–orbit coupling, which our DFT code can't give with the PAW files that we made to hold 4f in the core. It would change the coefficient wherever it splits or moves a band's edge. In VASP's r²SCAN, the bands have an overlap of 0.16 eV with it, and a gap or overlap of under 0.05 eV without.", "If the real crystal has a gap, even HSE06 may leave it too narrow or closed, since the structure was relaxed without one, which can move the bonds that set it.", "The undoped crystal's own electrons and holes change the coefficient by 10 μV/K or more up to 10¹⁹ per cm³ at 300 K, up to 10¹⁹ at 600 K and up to 10²⁰ at 900 K, and the second set's often at heavier doping and lower temperature too. Those values hang on the gap, and on giving electrons and holes the same relaxation time.", "The undoped values hang on the gap, and the coefficient above all on the assumption that electrons and holes have the same relaxation time. At 300, 600 and 900 K the two sets disagree even in its sign, so the bands alone don't settle it.", "The highest power factor is sought among the dopings of 10¹⁷ to 10²¹ per cm³ that give the coefficient the carriers' own sign, and leave the Fermi level within 0.5 eV of the gap. At 600 and 900 K it is still rising at one of those limits. At 600 and 900 K its coefficient is under 100 μV/K in size, so the carriers' own conduction of heat would leave a poor thermoelectric.", "The remaining notes are on the crystal's structure and ground state.", "The ground state's bands, in r²SCAN, touch or overlap only slightly, and that functional can close a real gap."]}, "run_times": {"this_property": ["Our DFT code, r²SCAN single point with band energies, 5 runs (6 atoms, 450 k-points): from 7 s (bands at 12 k-points) to 14 s (bands at 149 k-points) on 4 vCPUs (AMD EPYC), summing to 50 s.", "Gaussian-process model of a hybrid's correction to the bands, 3 runs: 1 to 2 s each on 4 vCPUs (AMD EPYC), summing to 4 s.", "Our DFT code, HSE06 single point with band energies, 2 runs (6 atoms, 75 k-points, light settings): 94 s (bands at 20 k-points) and 2.2 min (bands at 28 k-points) on 16 vCPUs (AMD EPYC).", "BoltzTraP2, band interpolation and Boltzmann transport (6 atoms, 5 bands, 294 irreducible k-points): 18 s on 4 vCPUs (AMD EPYC).", "BoltzTraP2, band interpolation and search for valleys (6 atoms, 5 bands, 294 irreducible k-points): 17 s on 4 vCPUs (AMD EPYC).", "Together these used 67 vCPU-minutes."]}}